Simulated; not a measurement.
{"formula": "Ba6Sc2Ga4O15", "space_group": "P2/c", "property": "relaxed structure and formation energy", "method": {"name": "r²SCAN", "program": "dft", "known_error": "On oxides and halides in our tests, it missed measured formation enthalpies by 0.07 eV per atom and volumes by 1% on average. Its competing phases and elements may have used any of our builds. Put on one zero, their energies agreed within 0.13 meV per atom in nine of ten, but about one magnetic run in fifty ended in another state."}, "notes": ["A learned potential took the relaxation's first steps, and DFT finished it. No distortion of lower symmetry was looked for, except any that an order of spins or orbitals brings, so the crystal may be unstable against one.", "The hull is built from a list of measured and predicted phases of these elements, in the same method. Most of those were relaxed by a learned potential and then loosely by DFT, which in a few left the potential's cell as it was.", "In our tests the cohesive energies of 22 transition metals missed by 0.4 eV per atom on average, and a compound carries its elements' errors in proportion.", "A label such as Ba1 counts that element's sites, in the structure's order.", "The formation energy is relative to bcc Ba, hcp Sc (ferromagnetic in r²SCAN, unlike the real metal; the moments lower that metal by about 40 meV per Sc atom), α-Ga and O₂ molecules.", "Our list of phases has no other structure of this formula, so none was compared.", "The gap in r²SCAN is typically 20 to 30% too narrow, by our tests."], "structure": {"cell": {"a": 7.843, "b": 5.844, "c": 18.192, "beta": 91.69}, "sites": [["Ba", "2e", 0, 0.2277, 0.25], ["Ba", "2f", 0.5, 0.1877, 0.25], ["Ba", "4g", 0.0237, 0.2483, 0.5883], ["Ba", "4g", 0.4985, 0.2531, 0.9221], ["Sc", "4g", 0.2499, 0.2489, 0.4114], ["Ga", "4g", 0.2311, 0.2635, 0.7699], ["Ga", "4g", 0.2465, 0.2471, 0.0563], ["O", "2e", 0, 0.703, 0.25], ["O", "4g", 0.045, 0.264, 0.106], ["O", "4g", 0.2332, 0.013, 0.4968], ["O", "4g", 0.235, 0.4955, 0.9903], ["O", "4g", 0.2454, 0.0241, 0.8374], ["O", "4g", 0.2747, 0.4699, 0.3199], ["O", "4g", 0.3178, 0.1661, 0.6851], ["O", "4g", 0.4736, 0.2515, 0.088]], "relaxed_in": "r²SCAN", "before_relaxation": {"source": "a guess, made by putting other elements into another crystal's structure, and relaxing or resizing it with learned potentials", "space_group": "P2/c", "cell": {"a": 7.873, "b": 5.851, "c": 18.192, "beta": 91.64}, "sites": [["Ba", "2e", 0, 0.2297, 0.25], ["Ba", "2f", 0.5, 0.1889, 0.25], ["Ba", "4g", 0.0232, 0.2483, 0.5886], ["Ba", "4g", 0.4967, 0.2531, 0.9226], ["Sc", "4g", 0.2493, 0.2489, 0.4113], ["Ga", "4g", 0.2312, 0.2619, 0.7697], ["Ga", "4g", 0.2467, 0.247, 0.0566], ["O", "2e", 0, 0.7099, 0.25], ["O", "4g", 0.0464, 0.2635, 0.1069], ["O", "4g", 0.2321, 0.0138, 0.4969], ["O", "4g", 0.2346, 0.4959, 0.9904], ["O", "4g", 0.2464, 0.021, 0.8369], ["O", "4g", 0.2739, 0.4718, 0.3201], ["O", "4g", 0.3209, 0.1718, 0.6849], ["O", "4g", 0.4737, 0.2496, 0.0879]]}}, "values": {"formation_energy_eV_per_atom": -2.881, "energy_above_hull_meV_per_atom": 3, "cohesive_energy_eV_per_atom": 5.63, "band_gap_eV": 4.14, "gap_is_direct": true, "least_direct_gap_eV": 4.14, "density_g_per_cm3": 5.71, "volume_Å3_per_atom": 15.43, "magnetic_order": "none", "dimensions_of_bonding": 3, "is_polar": false, "nearest_neighbours_Å": {"Ga–O": 1.8, "Sc–O": 2.08, "Ba–O": 2.51}, "neighbours": {"Ba1 and Ba2": "8 O at 2.66 to 3.07 Å [more O from 3.62 Å]", "Ba3": "10 O at 2.74 to 3.35 Å and 2 Ga at 3.31 and 3.33 Å [1 more O at 3.56 Å]", "Ba4": "10 O (1 at 2.51 and 9 at 2.82 to 3.03 Å)", "Sc": "6 O at 2.08 to 2.33 Å [ScO₆ octahedron, uneven bonds, angles 83 to 96°]", "Ga1": "4 O at 1.80 to 1.86 Å [GaO₄, with angles of 100 to 129°]", "Ga2": "4 O at 1.85 to 1.88 Å [GaO₄ tetrahedron, angles 102 to 132°]", "O1": "2 Ga at 1.85 Å (168° apart) and 4 Ba (1 at 2.78, 2 at 2.97 and 1 at 3.07 Å)", "O2": "1 Ga at 1.85 Å, 1 Sc at 2.33 Å (Ga–O–Sc 143°) and 3 Ba (1 at 2.66, 1 at 2.87 and 1 at 3.01 Å)", "O3, O4, O5 and O8": "1 Ga at 1.86 to 1.88 Å, 1 Sc at 2.08 to 2.17 Å (Ga–O–Sc 162 to 177°) and 4 Ba at 2.74 to 3.03 Å", "O6": "1 Ga at 1.83 Å, 1 Sc at 2.12 Å (Ga–O–Sc 153°) and 4 Ba at 2.75 to 3.35 Å", "O7": "1 Ga at 1.80 Å and 3 Ba (1 at 2.51, 1 at 2.76 and 1 at 2.90 Å)"}, "shortest_distances_of_other_pairs_Å": {"Ba–Ga": 3.19, "Ba–Sc": 3.48, "Ga–Ga": 3.68, "Ba–Ba": 3.76, "Sc–Ga": 3.84}, "lowest_mixture_of_other_formulas": [{"formula": "Ba2ScGaO5", "space_group": "Cmcm", "share_of_atoms": 0.667, "formation_energy_eV_per_atom": -3.043, "structure_is_from": "our own calculations"}, {"formula": "Ba3Ga4O9", "space_group": "P-1", "share_of_atoms": 0.237, "formation_energy_eV_per_atom": -2.528, "structure_is_from": "the Materials Project"}, {"formula": "Ba4Ga2O7", "space_group": "P2_1/c", "share_of_atoms": 0.096, "formation_energy_eV_per_atom": -2.658, "structure_is_from": "the Materials Project"}], "energy_above_that_mixture_meV_per_atom": 3}, "notes_on_the_results": {"notes": ["Through its 8 to 10 O, each Ba shares faces with 2 to 5 Ba, 2 to 3 Sc and 0 to 1 Ga, edges with 1 to 4 Ba, 0 to 1 Sc and 2 to 4 Ga, and corners with 6 to 10 Ba and 0 to 4 Ga. Through its 6 O, Sc shares faces with 7 Ba, an edge with 1 Ba, and corners with 6 Ga. Through its 4 O, Ga1 shares a face with 1 Ba, edges with 5 Ba, and corners with 2 Ba, 2 Sc and 1 Ga (Ga–O–Ga 168°). Through its 4 O, Ga2 shares a face with 1 Ba, edges with 5 Ba, and corners with 2 Ba and 4 Sc.", "The relaxed crystal is itself among the listed phases, one built by analogy with a form of Ba₆Lu₂Ga₄O₁₅.", "No moments survive from a start with parallel spins.", "The band gap is direct, at Γ."]}, "run_times": {"relaxation_and_ground_state": ["The learned potential PET-MAD, first guess at the structure, which DFT may not use (54 atoms): 28 s on 4 vCPUs (Intel Xeon).", "r²SCAN single point, 2 runs (54 atoms): 11 s (12 k-points, spin-polarised) and 17 s (48 k-points) on 16 vCPUs (AMD EPYC).", "r²SCAN relaxation (54 atoms, 12 k-points, 5 steps): 22 s on 16 vCPUs (AMD EPYC).", "r²SCAN single point with band energies, 2 runs (54 atoms, 12 k-points): 11 s (bands at 5 k-points) and 21 s (bands at 37 k-points) on 16 vCPUs (AMD EPYC).", "Together these used 24 vCPU-minutes."]}}